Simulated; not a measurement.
{"series": "Ions by the loss of Cp from MCp, in the gas", "what_changes": "the central atom, M", "about": "These values are gathered from the members' own records, and the series may have further members that aren't given here. A pair of members is compared in the methods that have both. The methods disagree on it if two put it in opposite orders, each by more than any stated margin, and it's otherwise too close to tell if one is within that margin. Signs are counted likewise. A percentage is null where the mean size is within the margin. Agreement between methods doesn't show that they're right.", "quantities": [{"quantity": "the threshold at 0 K of dissociative attachment, with the electron on what is lost, in eV", "methods_and_checks": ["A threshold is the least energy that an electron has to bring for the parts at rest, with no barrier or resonance calculated, and a negative one means that the step gives out energy. Single points in PySCF, in a triple-zeta basis with diffuse functions (quadruple zeta for CCSD(T)), on ωB97X-D3(BJ) structures, with a shared spin–orbit shift and, unless the value is vertical, zero-point energy. A member may never have been made. Each ion has the lowest form that any start reached. Other isomers weren't searched for, and may lie lower. Thresholds of attachment aren't checked against measurements."], "members": [{"member": "e⁻ + LiCp → Li + Cp⁻", "ωB97M-V": 1.92, "PBE0-D3(BJ)": 1.79, "r²SCAN-D4": 1.78, "B2GP-PLYP-D3(BJ)": 1.82, "CCSD(T)": 1.88}, {"member": "e⁻ + MgCp → Mg + Cp⁻", "ωB97M-V": -0.07, "PBE0-D3(BJ)": 0.27, "r²SCAN-D4": 0.44, "B2GP-PLYP-D3(BJ)": 0.16, "CCSD(T)": 0.18}, {"member": "e⁻ + SrCp → Sr + Cp⁻", "ωB97M-V": 1.08, "PBE0-D3(BJ)": 1.32, "r²SCAN-D4": 1.52, "B2GP-PLYP-D3(BJ)": 1.22, "CCSD(T)": 1.16}, {"member": "e⁻ + ScCp → Sc + Cp⁻", "ωB97M-V": 1.64, "PBE0-D3(BJ)": 2.04, "r²SCAN-D4": 2.26, "B2GP-PLYP-D3(BJ)": 1.7, "CCSD(T)": 1.79}, {"member": "e⁻ + YCp → Y + Cp⁻", "note": "The methods disagree on the spin of YCp: the triplet is lower in r²SCAN-D4, by up to 0.21 eV. The relaxed YCp is taken as the singlet in every method. One determinant may give only part of the spin–orbit lowering of the free Y, so thresholds that produce it may be too high.", "ωB97M-V": 2.27, "PBE0-D3(BJ)": 2.23, "r²SCAN-D4": 2.0, "B2GP-PLYP-D3(BJ)": 2.39, "CCSD(T)": 2.45}, {"member": "e⁻ + LaCp → La + Cp⁻", "note": "The methods disagree on the spin of LaCp: the triplet is lower in PBE0-D3(BJ) and r²SCAN-D4, by up to 0.06 eV. The relaxed LaCp is taken as the singlet in every method. In ωB97M-V, LaCp is a mixture of spins (⟨S²⟩ is 0.45, against 0.00 for a pure singlet), and no energy is corrected for that. Its own record has more doubts.", "ωB97M-V": 2.3, "PBE0-D3(BJ)": 2.36, "r²SCAN-D4": 2.29, "B2GP-PLYP-D3(BJ)": 2.45, "CCSD(T)": 2.29}, {"member": "e⁻ + TiCp → Ti + Cp⁻", "note": "The methods disagree on the spin of Ti: the quintet is lower in r²SCAN-D4, by up to 0.37 eV. The relaxed Ti is taken as the triplet in every method. The doublet of TiCp lies too close to its quartet to be sure of its spin.", "ωB97M-V": 1.6, "PBE0-D3(BJ)": 2.06, "r²SCAN-D4": 2.38, "B2GP-PLYP-D3(BJ)": 1.66, "CCSD(T)": 1.79}, {"member": "e⁻ + ZrCp → Zr + Cp⁻", "note": "The doublet of ZrCp lies too close to its quartet to be sure of its spin. One determinant may give only part of the spin–orbit lowering of the free Zr, so thresholds that produce it may be too high.", "ωB97M-V": 2.2, "PBE0-D3(BJ)": 2.71, "r²SCAN-D4": 2.6, "B2GP-PLYP-D3(BJ)": 2.26, "CCSD(T)": 2.22}, {"member": "e⁻ + HfCp → Hf + Cp⁻", "note": "In the reference determinant of CCSD(T), HfCp is a mixture of spins (⟨S²⟩ is 0.97, against 0.75 for a pure doublet), which makes CCSD(T) and B2GP-PLYP-D3(BJ) less sure. One determinant may give only part of the spin–orbit lowering of the free Hf, so thresholds that produce it may be too high.", "ωB97M-V": 2.42, "PBE0-D3(BJ)": 2.54, "r²SCAN-D4": 2.57, "B2GP-PLYP-D3(BJ)": 2.48, "CCSD(T)": 2.56}, {"member": "e⁻ + VCp → V + Cp⁻", "note": "The methods disagree on the spin of V: the sextet is lower in PBE0-D3(BJ) and r²SCAN-D4, by up to 0.53 eV. The relaxed V is taken as the quartet in every method.", "ωB97M-V": 1.62, "PBE0-D3(BJ)": 2.18, "r²SCAN-D4": 2.32, "B2GP-PLYP-D3(BJ)": 1.66, "CCSD(T)": 1.91}, {"member": "e⁻ + CrCp → Cr + Cp⁻", "ωB97M-V": 0.72, "PBE0-D3(BJ)": 0.54, "r²SCAN-D4": 0.54, "B2GP-PLYP-D3(BJ)": 0.68, "CCSD(T)": 0.82}, {"member": "e⁻ + MoCp → Mo + Cp⁻", "ωB97M-V": 0.59, "PBE0-D3(BJ)": 0.47, "r²SCAN-D4": 0.41, "B2GP-PLYP-D3(BJ)": 0.65, "CCSD(T)": 0.54}, {"member": "e⁻ + WCp → W + Cp⁻", "note": "The sextet of WCp lies too close to its quartet to be sure of its spin. WCp keeps 1 imaginary mode, of up to 73i cm⁻¹, which pushing the atoms that way didn't remove. Its own record has more doubts.", "ωB97M-V": 1.6, "PBE0-D3(BJ)": 1.58, "r²SCAN-D4": 1.49, "B2GP-PLYP-D3(BJ)": 1.95, "CCSD(T)": 1.62}, {"member": "e⁻ + MnCp → Mn + Cp⁻", "ωB97M-V": 0.4, "PBE0-D3(BJ)": 0.86, "r²SCAN-D4": 1.18, "B2GP-PLYP-D3(BJ)": 0.52, "CCSD(T)": 0.72}, {"member": "e⁻ + FeCp → Fe + Cp⁻", "note": "The quartet of FeCp lies too close to its sextet to be sure of its spin.", "ωB97M-V": 0.56, "PBE0-D3(BJ)": 0.95, "r²SCAN-D4": 1.21, "B2GP-PLYP-D3(BJ)": 0.62, "CCSD(T)": 0.91}, {"member": "e⁻ + RuCp → Ru + Cp⁻", "note": "CCSD(T) is unsure, since its triples move it by 0.61 eV for this value. One determinant may give only part of the spin–orbit lowering of the free Ru, so thresholds that produce it may be too high.", "ωB97M-V": 1.54, "PBE0-D3(BJ)": 1.35, "r²SCAN-D4": 1.43, "B2GP-PLYP-D3(BJ)": 1.59, "CCSD(T)": 1.6}, {"member": "e⁻ + OsCp → Os + Cp⁻", "note": "OsCp keeps 2 imaginary modes, of up to 76i cm⁻¹, which pushing the atoms that way didn't remove.", "ωB97M-V": 1.27, "PBE0-D3(BJ)": 1.74, "r²SCAN-D4": 1.81, "B2GP-PLYP-D3(BJ)": 1.78, "CCSD(T)": 1.6}, {"member": "e⁻ + CoCp → Co + Cp⁻", "note": "ωB97M-V is 0.38 eV from CCSD(T) for this value, so the main value is unsure.", "ωB97M-V": 1.29, "PBE0-D3(BJ)": 1.1, "r²SCAN-D4": 1.18, "B2GP-PLYP-D3(BJ)": 1.15, "CCSD(T)": 1.67}, {"member": "e⁻ + RhCp → Rh + Cp⁻", "note": "The doublet of Rh lies too close to its quartet to be sure of its spin. One determinant may give only part of the spin–orbit lowering of the free Rh, so thresholds that produce it may be too high.", "ωB97M-V": 1.51, "PBE0-D3(BJ)": 1.35, "r²SCAN-D4": 1.43, "B2GP-PLYP-D3(BJ)": 1.4, "CCSD(T)": 1.5}, {"member": "e⁻ + IrCp → Ir + Cp⁻", "note": "The spin–orbit shift, which is only rough for a transition metal's ions, is 0.36 eV for this value.", "ωB97M-V": 1.12, "PBE0-D3(BJ)": 1.18, "r²SCAN-D4": 1.35, "B2GP-PLYP-D3(BJ)": 1.25, "CCSD(T)": 1.22}, {"member": "e⁻ + NiCp → Ni + Cp⁻", "note": "In r²SCAN-D4, Ni slid away from the electronic state that it started in.", "ωB97M-V": 1.15, "PBE0-D3(BJ)": 0.96, "r²SCAN-D4": 1.07, "B2GP-PLYP-D3(BJ)": 1.05, "CCSD(T)": 1.46}, {"member": "e⁻ + PdCp → Pd + Cp⁻", "note": "PdCp keeps 1 imaginary mode, of up to 122i cm⁻¹, which pushing the atoms that way didn't remove.", "ωB97M-V": -0.06, "PBE0-D3(BJ)": 0.13, "r²SCAN-D4": 0.43, "B2GP-PLYP-D3(BJ)": 0.05, "CCSD(T)": 0.17}, {"member": "e⁻ + CuCp → Cu + Cp⁻", "ωB97M-V": 0.6, "PBE0-D3(BJ)": 0.41, "r²SCAN-D4": 0.53, "B2GP-PLYP-D3(BJ)": 0.53, "CCSD(T)": 0.82}, {"member": "e⁻ + AgCp → Ag + Cp⁻", "ωB97M-V": -0.22, "PBE0-D3(BJ)": -0.3, "r²SCAN-D4": -0.23, "B2GP-PLYP-D3(BJ)": -0.22, "CCSD(T)": -0.24}, {"member": "e⁻ + ZnCp → Zn + Cp⁻", "ωB97M-V": -1.13, "PBE0-D3(BJ)": -1.02, "r²SCAN-D4": -0.92, "B2GP-PLYP-D3(BJ)": -1.1, "CCSD(T)": -0.87}, {"member": "e⁻ + AlCp → Al + Cp⁻", "ωB97M-V": 2.32, "PBE0-D3(BJ)": 2.24, "r²SCAN-D4": 2.21, "B2GP-PLYP-D3(BJ)": 2.17, "CCSD(T)": 2.2}, {"member": "e⁻ + GaCp → Ga + Cp⁻", "ωB97M-V": 1.82, "PBE0-D3(BJ)": 1.87, "r²SCAN-D4": 1.89, "B2GP-PLYP-D3(BJ)": 1.9, "CCSD(T)": 1.85}, {"member": "e⁻ + InCp → In + Cp⁻", "ωB97M-V": 1.38, "PBE0-D3(BJ)": 1.39, "r²SCAN-D4": 1.43, "B2GP-PLYP-D3(BJ)": 1.5, "CCSD(T)": 1.43}, {"member": "e⁻ + SiCp → Si + Cp⁻", "ωB97M-V": 1.3, "PBE0-D3(BJ)": 1.42, "r²SCAN-D4": 1.37, "B2GP-PLYP-D3(BJ)": 1.22, "CCSD(T)": 1.19}, {"member": "e⁻ + SnCp → Sn + Cp⁻", "note": "One determinant may give only part of the spin–orbit lowering of the free Sn, so thresholds that produce it may be too high.", "ωB97M-V": 0.54, "PBE0-D3(BJ)": 0.67, "r²SCAN-D4": 0.66, "B2GP-PLYP-D3(BJ)": 0.69, "CCSD(T)": 0.57}], "agreement": {"margin": 0.05, "all methods": {"on_each_member's_sign": {"agree": 28, "disagree": 2}, "on_each_pair's_order": {"agree": 345, "disagree": 60, "too_close_to_tell": 30}}, "PBE0-D3(BJ) against ωB97M-V": {"on_each_member's_sign": {"agree": 28, "disagree": 2}, "on_each_pair's_order": {"agree": 379, "disagree": 27, "too_close_to_tell": 29}, "mean_difference": 0.104, "mean_absolute_difference_as_percent_of_the_mean_size": 16.3, "mean_absolute_difference_in_changes_between_members_as_percent_of_their_mean_size": 29.2}, "r²SCAN-D4 against ωB97M-V": {"on_each_member's_sign": {"agree": 28, "disagree": 2}, "on_each_pair's_order": {"agree": 363, "disagree": 36, "too_close_to_tell": 36}, "mean_difference": 0.178, "mean_absolute_difference_as_percent_of_the_mean_size": 21.6, "mean_absolute_difference_in_changes_between_members_as_percent_of_their_mean_size": 38.5}, "B2GP-PLYP-D3(BJ) against ωB97M-V": {"on_each_member's_sign": {"agree": 28, "disagree": 1, "too_close_to_tell": 1}, "on_each_pair's_order": {"agree": 392, "disagree": 14, "too_close_to_tell": 29}, "mean_difference": 0.0633, "mean_absolute_difference_as_percent_of_the_mean_size": 9.1, "mean_absolute_difference_in_changes_between_members_as_percent_of_their_mean_size": 15.6}, "CCSD(T) against ωB97M-V": {"on_each_member's_sign": {"agree": 28, "disagree": 2}, "on_each_pair's_order": {"agree": 392, "disagree": 10, "too_close_to_tell": 33}, "mean_difference": 0.124, "mean_absolute_difference_as_percent_of_the_mean_size": 11.6, "mean_absolute_difference_in_changes_between_members_as_percent_of_their_mean_size": 17.5}}}, {"quantity": "the threshold at 0 K of dissociative ionisation, in eV", "methods_and_checks": ["A threshold is the least energy that an electron has to bring for the parts at rest, with no barrier or resonance calculated, and a negative one means that the step gives out energy. Single points in PySCF, in a triple-zeta basis with diffuse functions (quadruple zeta for CCSD(T)), on ωB97X-D3(BJ) structures, with a shared spin–orbit shift and, unless the value is vertical, zero-point energy. A member may never have been made. Each ion has the lowest form that any start reached. Other isomers weren't searched for, and may lie lower. The check that follows covers only the members that are marked as within it. On 16 measured thresholds of dissociative ionisation (of halomethanes, three hydrides and three carbonyls), ωB97M-V is off by a mean of 0.25 eV (2.1%), which passes the limit of 3% that was set beforehand, as do its trends."], "members": [{"member": "e⁻ + LiCp → Li⁺ + Cp + 2 e⁻", "ωB97M-V": 9.05, "PBE0-D3(BJ)": 9.09, "r²SCAN-D4": 8.86, "B2GP-PLYP-D3(BJ)": 9.12, "CCSD(T)": 9.07}, {"member": "e⁻ + MgCp → Mg⁺ + Cp + 2 e⁻", "ωB97M-V": 9.41, "PBE0-D3(BJ)": 9.57, "r²SCAN-D4": 9.51, "B2GP-PLYP-D3(BJ)": 9.54, "CCSD(T)": 9.61}, {"member": "e⁻ + SrCp → Sr⁺ + Cp + 2 e⁻", "ωB97M-V": 8.63, "PBE0-D3(BJ)": 8.67, "r²SCAN-D4": 8.63, "B2GP-PLYP-D3(BJ)": 8.71, "CCSD(T)": 8.66}, {"member": "e⁻ + ScCp → Sc⁺ + Cp + 2 e⁻", "note": "In r²SCAN-D4, Sc⁺ slid away from the electronic state that it started in.", "ωB97M-V": 9.89, "PBE0-D3(BJ)": 10.11, "r²SCAN-D4": 10.07, "B2GP-PLYP-D3(BJ)": 10.01, "CCSD(T)": 10.17}, {"member": "e⁻ + YCp → Y⁺ + Cp + 2 e⁻", "note": "The methods disagree on the spin of YCp: the triplet is lower in r²SCAN-D4, by up to 0.21 eV. The relaxed YCp is taken as the singlet in every method. The methods disagree on the spin of Y⁺: the triplet is lower in PBE0-D3(BJ) and r²SCAN-D4, by up to 0.10 eV. The relaxed Y⁺ is taken as the singlet in every method. Its own record has more doubts.", "ωB97M-V": 10.22, "PBE0-D3(BJ)": 10.22, "r²SCAN-D4": 9.85, "B2GP-PLYP-D3(BJ)": 10.35, "CCSD(T)": 10.37}, {"member": "e⁻ + LaCp → La⁺ + Cp + 2 e⁻", "note": "The methods disagree on the spin of LaCp: the triplet is lower in PBE0-D3(BJ) and r²SCAN-D4, by up to 0.06 eV. The relaxed LaCp is taken as the singlet in every method. In ωB97M-V, LaCp is a mixture of spins (⟨S²⟩ is 0.45, against 0.00 for a pure singlet), and no energy is corrected for that. Its own record has more doubts.", "ωB97M-V": 9.58, "PBE0-D3(BJ)": 9.59, "r²SCAN-D4": 9.51, "B2GP-PLYP-D3(BJ)": 9.88, "CCSD(T)": 9.77}, {"member": "e⁻ + TiCp → Ti⁺ + Cp + 2 e⁻", "note": "ωB97M-V is 0.70 eV from CCSD(T) for this value, so the main value is unsure. The doublet of TiCp lies too close to its quartet to be sure of its spin.", "ωB97M-V": 9.98, "PBE0-D3(BJ)": 10.2, "r²SCAN-D4": 10.18, "B2GP-PLYP-D3(BJ)": 10.31, "CCSD(T)": 10.68}, {"member": "e⁻ + ZrCp → Zr⁺ + Cp + 2 e⁻", "note": "The doublet of ZrCp lies too close to its quartet to be sure of its spin. One determinant may give only part of the spin–orbit lowering of the free Zr⁺, so thresholds that produce it may be too high.", "ωB97M-V": 10.54, "PBE0-D3(BJ)": 10.77, "r²SCAN-D4": 10.65, "B2GP-PLYP-D3(BJ)": 10.61, "CCSD(T)": 10.66}, {"member": "e⁻ + HfCp → Hf⁺ + Cp + 2 e⁻", "note": "In the reference determinant of CCSD(T), HfCp is a mixture of spins (⟨S²⟩ is 0.97, against 0.75 for a pure doublet), which makes CCSD(T) and B2GP-PLYP-D3(BJ) less sure. In ωB97M-V, Hf⁺ is a mixture of spins (⟨S²⟩ is 0.91, against 0.75 for a pure doublet), and no energy is corrected for that. Its own record has more doubts.", "ωB97M-V": 10.66, "PBE0-D3(BJ)": 10.84, "r²SCAN-D4": 10.8, "B2GP-PLYP-D3(BJ)": 10.81, "CCSD(T)": 10.8}, {"member": "e⁻ + VCp → V⁺ + Cp + 2 e⁻", "note": "ωB97M-V is 0.55 eV from CCSD(T) for this value, so the main value is unsure.", "ωB97M-V": 10.03, "PBE0-D3(BJ)": 10.28, "r²SCAN-D4": 10.39, "B2GP-PLYP-D3(BJ)": 10.18, "CCSD(T)": 10.58}, {"member": "e⁻ + CrCp → Cr⁺ + Cp + 2 e⁻", "ωB97M-V": 9.27, "PBE0-D3(BJ)": 9.33, "r²SCAN-D4": 9.59, "B2GP-PLYP-D3(BJ)": 9.28, "CCSD(T)": 9.41}, {"member": "e⁻ + MoCp → Mo⁺ + Cp + 2 e⁻", "ωB97M-V": 9.29, "PBE0-D3(BJ)": 9.4, "r²SCAN-D4": 9.57, "B2GP-PLYP-D3(BJ)": 9.45, "CCSD(T)": 9.44}, {"member": "e⁻ + WCp → W⁺ + Cp + 2 e⁻", "note": "CCSD(T) is unsure, since its triples move it by 0.62 eV for this value. The sextet of WCp lies too close to its quartet to be sure of its spin. Its own record has more doubts.", "ωB97M-V": 10.95, "PBE0-D3(BJ)": 11.13, "r²SCAN-D4": 11.1, "B2GP-PLYP-D3(BJ)": 11.32, "CCSD(T)": 11.07}, {"member": "e⁻ + MnCp → Mn⁺ + Cp + 2 e⁻", "ωB97M-V": 9.75, "PBE0-D3(BJ)": 9.72, "r²SCAN-D4": 9.83, "B2GP-PLYP-D3(BJ)": 9.72, "CCSD(T)": 9.94}, {"member": "e⁻ + FeCp → Fe⁺ + Cp + 2 e⁻", "note": "The methods disagree on the spin of Fe⁺: the quartet is lower in ωB97M-V, by up to 0.13 eV. The relaxed Fe⁺ is taken as the sextet in every method. The quartet of FeCp lies too close to its sextet to be sure of its spin.", "ωB97M-V": 10.41, "PBE0-D3(BJ)": 10.34, "r²SCAN-D4": 10.64, "B2GP-PLYP-D3(BJ)": 10.25, "CCSD(T)": 10.59}, {"member": "e⁻ + RuCp → Ru⁺ + Cp + 2 e⁻", "note": "ωB97M-V is 0.42 eV from CCSD(T) for this value, so the main value is unsure. CCSD(T) is unsure, since its triples move it by 0.87 eV for this value. Its own record has more doubts.", "ωB97M-V": 10.21, "PBE0-D3(BJ)": 10.39, "r²SCAN-D4": 10.63, "B2GP-PLYP-D3(BJ)": 10.58, "CCSD(T)": 10.62}, {"member": "e⁻ + OsCp → Os⁺ + Cp + 2 e⁻", "note": "CCSD(T) is unsure, since its triples move it by 0.87 eV for this value. OsCp keeps 2 imaginary modes, of up to 76i cm⁻¹, which pushing the atoms that way didn't remove.", "ωB97M-V": 11.59, "PBE0-D3(BJ)": 11.66, "r²SCAN-D4": 11.73, "B2GP-PLYP-D3(BJ)": 12.02, "CCSD(T)": 11.75}, {"member": "e⁻ + CoCp → Co⁺ + Cp + 2 e⁻", "note": "ωB97M-V is 0.55 eV from CCSD(T) for this value, so the main value is unsure. CCSD(T) is unsure, since its triples move it by 0.67 eV for this value.", "ωB97M-V": 10.33, "PBE0-D3(BJ)": 10.45, "r²SCAN-D4": 10.84, "B2GP-PLYP-D3(BJ)": 10.41, "CCSD(T)": 10.88}, {"member": "e⁻ + RhCp → Rh⁺ + Cp + 2 e⁻", "note": "CCSD(T) is unsure, since its triples move it by 0.63 eV for this value. One determinant may give only part of the spin–orbit lowering of the free Rh⁺, so thresholds that produce it may be too high.", "ωB97M-V": 10.41, "PBE0-D3(BJ)": 10.6, "r²SCAN-D4": 10.82, "B2GP-PLYP-D3(BJ)": 10.63, "CCSD(T)": 10.75}, {"member": "e⁻ + IrCp → Ir⁺ + Cp + 2 e⁻", "note": "The methods disagree on the spin of Ir⁺: the triplet is lower in ωB97M-V, by up to 0.13 eV. The relaxed Ir⁺ is taken as the quintet in every method. CCSD(T) is unsure, since its triples move it by 0.71 eV for this value.", "ωB97M-V": 11.77, "PBE0-D3(BJ)": 11.77, "r²SCAN-D4": 11.88, "B2GP-PLYP-D3(BJ)": 11.89, "CCSD(T)": 11.7}, {"member": "e⁻ + NiCp → Ni⁺ + Cp + 2 e⁻", "note": "ωB97M-V is 0.43 eV from CCSD(T) for this value, so the main value is unsure.", "ωB97M-V": 10.43, "PBE0-D3(BJ)": 10.52, "r²SCAN-D4": 11.03, "B2GP-PLYP-D3(BJ)": 10.54, "CCSD(T)": 10.86}, {"member": "e⁻ + PdCp → Pd⁺ + Cp + 2 e⁻", "note": "PdCp keeps 1 imaginary mode, of up to 122i cm⁻¹, which pushing the atoms that way didn't remove.", "ωB97M-V": 10.0, "PBE0-D3(BJ)": 10.15, "r²SCAN-D4": 10.44, "B2GP-PLYP-D3(BJ)": 10.21, "CCSD(T)": 10.21}, {"member": "e⁻ + CuCp → Cu⁺ + Cp + 2 e⁻", "ωB97M-V": 10.08, "PBE0-D3(BJ)": 10.13, "r²SCAN-D4": 10.49, "B2GP-PLYP-D3(BJ)": 10.19, "CCSD(T)": 10.37}, {"member": "e⁻ + AgCp → Ag⁺ + Cp + 2 e⁻", "ωB97M-V": 8.83, "PBE0-D3(BJ)": 9.06, "r²SCAN-D4": 9.25, "B2GP-PLYP-D3(BJ)": 9.17, "CCSD(T)": 9.13}, {"member": "e⁻ + ZnCp → Zn⁺ + Cp + 2 e⁻", "ωB97M-V": 10.08, "PBE0-D3(BJ)": 10.01, "r²SCAN-D4": 10.2, "B2GP-PLYP-D3(BJ)": 10.02, "CCSD(T)": 10.32}, {"member": "e⁻ + AlCp → Al⁺ + Cp + 2 e⁻", "ωB97M-V": 9.76, "PBE0-D3(BJ)": 10.06, "r²SCAN-D4": 10.06, "B2GP-PLYP-D3(BJ)": 9.89, "CCSD(T)": 9.98}, {"member": "e⁻ + GaCp → Ga⁺ + Cp + 2 e⁻", "ωB97M-V": 9.52, "PBE0-D3(BJ)": 9.63, "r²SCAN-D4": 9.74, "B2GP-PLYP-D3(BJ)": 9.68, "CCSD(T)": 9.64}, {"member": "e⁻ + InCp → In⁺ + Cp + 2 e⁻", "ωB97M-V": 8.92, "PBE0-D3(BJ)": 8.95, "r²SCAN-D4": 9.03, "B2GP-PLYP-D3(BJ)": 9.07, "CCSD(T)": 8.99}, {"member": "e⁻ + SiCp → Si⁺ + Cp + 2 e⁻", "ωB97M-V": 10.97, "PBE0-D3(BJ)": 11.35, "r²SCAN-D4": 11.35, "B2GP-PLYP-D3(BJ)": 11.06, "CCSD(T)": 11.11}, {"member": "e⁻ + SnCp → Sn⁺ + Cp + 2 e⁻", "ωB97M-V": 9.36, "PBE0-D3(BJ)": 9.55, "r²SCAN-D4": 9.6, "B2GP-PLYP-D3(BJ)": 9.59, "CCSD(T)": 9.52}], "agreement": {"margin": 0.05, "all methods": {"on_each_member's_sign": {"agree": 30, "disagree": 0}, "on_each_pair's_order": {"agree": 365, "disagree": 40, "too_close_to_tell": 30}}, "PBE0-D3(BJ) against ωB97M-V": {"on_each_member's_sign": {"agree": 30, "disagree": 0}, "on_each_pair's_order": {"agree": 403, "disagree": 7, "too_close_to_tell": 25}, "mean_difference": 0.121, "mean_absolute_difference_as_percent_of_the_mean_size": 1.3, "mean_absolute_difference_in_changes_between_members_as_percent_of_their_mean_size": 14.8}, "r²SCAN-D4 against ωB97M-V": {"on_each_member's_sign": {"agree": 30, "disagree": 0}, "on_each_pair's_order": {"agree": 386, "disagree": 22, "too_close_to_tell": 27}, "mean_difference": 0.212, "mean_absolute_difference_as_percent_of_the_mean_size": 2.5, "mean_absolute_difference_in_changes_between_members_as_percent_of_their_mean_size": 26.7}, "B2GP-PLYP-D3(BJ) against ωB97M-V": {"on_each_member's_sign": {"agree": 30, "disagree": 0}, "on_each_pair's_order": {"agree": 398, "disagree": 11, "too_close_to_tell": 26}, "mean_difference": 0.152, "mean_absolute_difference_as_percent_of_the_mean_size": 1.7, "mean_absolute_difference_in_changes_between_members_as_percent_of_their_mean_size": 17.0}, "CCSD(T) against ωB97M-V": {"on_each_member's_sign": {"agree": 30, "disagree": 0}, "on_each_pair's_order": {"agree": 394, "disagree": 15, "too_close_to_tell": 26}, "mean_difference": 0.224, "mean_absolute_difference_as_percent_of_the_mean_size": 2.3, "mean_absolute_difference_in_changes_between_members_as_percent_of_their_mean_size": 20.7}}}, {"quantity": "the threshold at 0 K of dissociative attachment, with the electron on what remains, in eV", "methods_and_checks": ["A threshold is the least energy that an electron has to bring for the parts at rest, with no barrier or resonance calculated, and a negative one means that the step gives out energy. Single points in PySCF, in a triple-zeta basis with diffuse functions (quadruple zeta for CCSD(T)), on ωB97X-D3(BJ) structures, with a shared spin–orbit shift and, unless the value is vertical, zero-point energy. A member may never have been made. Each ion has the lowest form that any start reached. Other isomers weren't searched for, and may lie lower. Thresholds of attachment aren't checked against measurements."], "members": [{"member": "e⁻ + LiCp → Li⁻ + Cp", "ωB97M-V": 3.23, "PBE0-D3(BJ)": 3.03, "r²SCAN-D4": 3.02, "B2GP-PLYP-D3(BJ)": 3.22, "CCSD(T)": 3.08}, {"member": "e⁻ + LaCp → La⁻ + Cp", "note": "The methods disagree on the spin of LaCp: the triplet is lower in PBE0-D3(BJ) and r²SCAN-D4, by up to 0.06 eV. The relaxed LaCp is taken as the singlet in every method. In ωB97M-V, LaCp is a mixture of spins (⟨S²⟩ is 0.45, against 0.00 for a pure singlet), and no energy is corrected for that. Its own record has more doubts.", "ωB97M-V": 3.87, "PBE0-D3(BJ)": 3.69, "r²SCAN-D4": 3.57, "B2GP-PLYP-D3(BJ)": 4.0, "CCSD(T)": 3.7}, {"member": "e⁻ + TiCp → Ti⁻ + Cp", "note": "ωB97M-V is 0.37 eV from CCSD(T) for this value, so the main value is unsure. The doublet of TiCp lies too close to its quartet to be sure of its spin.", "ωB97M-V": 3.33, "PBE0-D3(BJ)": 3.4, "r²SCAN-D4": 3.24, "B2GP-PLYP-D3(BJ)": 3.61, "CCSD(T)": 3.7}, {"member": "e⁻ + ZrCp → Zr⁻ + Cp", "note": "The doublet of ZrCp lies too close to its quartet to be sure of its spin. One determinant may give only part of the spin–orbit lowering of the free Zr⁻, so thresholds that produce it may be too high.", "ωB97M-V": 3.69, "PBE0-D3(BJ)": 3.84, "r²SCAN-D4": 3.62, "B2GP-PLYP-D3(BJ)": 3.9, "CCSD(T)": 3.72}, {"member": "e⁻ + VCp → V⁻ + Cp", "note": "ωB97M-V is 0.39 eV from CCSD(T) for this value, so the main value is unsure.", "ωB97M-V": 2.95, "PBE0-D3(BJ)": 3.12, "r²SCAN-D4": 3.1, "B2GP-PLYP-D3(BJ)": 3.17, "CCSD(T)": 3.35}, {"member": "e⁻ + CrCp → Cr⁻ + Cp", "ωB97M-V": 1.94, "PBE0-D3(BJ)": 1.95, "r²SCAN-D4": 1.9, "B2GP-PLYP-D3(BJ)": 2.05, "CCSD(T)": 2.0}, {"member": "e⁻ + MoCp → Mo⁻ + Cp", "ωB97M-V": 1.76, "PBE0-D3(BJ)": 1.86, "r²SCAN-D4": 1.77, "B2GP-PLYP-D3(BJ)": 1.92, "CCSD(T)": 1.66}, {"member": "e⁻ + WCp → W⁻ + Cp", "note": "The sextet of WCp lies too close to its quartet to be sure of its spin. WCp keeps 1 imaginary mode, of up to 73i cm⁻¹, which pushing the atoms that way didn't remove.", "ωB97M-V": 2.32, "PBE0-D3(BJ)": 2.55, "r²SCAN-D4": 2.48, "B2GP-PLYP-D3(BJ)": 2.78, "CCSD(T)": 2.33}, {"member": "e⁻ + FeCp → Fe⁻ + Cp", "note": "ωB97M-V is 0.56 eV from CCSD(T) for this value, so the main value is unsure. The quartet of FeCp lies too close to its sextet to be sure of its spin.", "ωB97M-V": 2.23, "PBE0-D3(BJ)": 2.45, "r²SCAN-D4": 2.43, "B2GP-PLYP-D3(BJ)": 2.39, "CCSD(T)": 2.79}, {"member": "e⁻ + RuCp → Ru⁻ + Cp", "note": "One determinant may give only part of the spin–orbit lowering of the free Ru⁻, so thresholds that produce it may be too high.", "ωB97M-V": 2.38, "PBE0-D3(BJ)": 2.31, "r²SCAN-D4": 2.28, "B2GP-PLYP-D3(BJ)": 2.57, "CCSD(T)": 2.38}, {"member": "e⁻ + OsCp → Os⁻ + Cp", "note": "OsCp keeps 2 imaginary modes, of up to 76i cm⁻¹, which pushing the atoms that way didn't remove.", "ωB97M-V": 2.3, "PBE0-D3(BJ)": 2.45, "r²SCAN-D4": 2.33, "B2GP-PLYP-D3(BJ)": 2.73, "CCSD(T)": 2.49}, {"member": "e⁻ + CoCp → Co⁻ + Cp", "ωB97M-V": 2.08, "PBE0-D3(BJ)": 1.96, "r²SCAN-D4": 1.96, "B2GP-PLYP-D3(BJ)": 2.12, "CCSD(T)": 2.42}, {"member": "e⁻ + RhCp → Rh⁻ + Cp", "note": "One determinant may give only part of the spin–orbit lowering of the free Rh⁻, so thresholds that produce it may be too high.", "ωB97M-V": 2.29, "PBE0-D3(BJ)": 2.17, "r²SCAN-D4": 2.11, "B2GP-PLYP-D3(BJ)": 2.26, "CCSD(T)": 2.17}, {"member": "e⁻ + IrCp → Ir⁻ + Cp", "ωB97M-V": 1.51, "PBE0-D3(BJ)": 1.5, "r²SCAN-D4": 1.45, "B2GP-PLYP-D3(BJ)": 1.58, "CCSD(T)": 1.37}, {"member": "e⁻ + NiCp → Ni⁻ + Cp", "ωB97M-V": 1.87, "PBE0-D3(BJ)": 1.69, "r²SCAN-D4": 1.78, "B2GP-PLYP-D3(BJ)": 1.89, "CCSD(T)": 2.09}, {"member": "e⁻ + PdCp → Pd⁻ + Cp", "note": "PdCp keeps 1 imaginary mode, of up to 122i cm⁻¹, which pushing the atoms that way didn't remove.", "ωB97M-V": 1.52, "PBE0-D3(BJ)": 1.29, "r²SCAN-D4": 1.34, "B2GP-PLYP-D3(BJ)": 1.44, "CCSD(T)": 1.44}, {"member": "e⁻ + CuCp → Cu⁻ + Cp", "ωB97M-V": 1.29, "PBE0-D3(BJ)": 1.05, "r²SCAN-D4": 0.97, "B2GP-PLYP-D3(BJ)": 1.3, "CCSD(T)": 1.4}, {"member": "e⁻ + AgCp → Ag⁻ + Cp", "ωB97M-V": 0.48, "PBE0-D3(BJ)": 0.31, "r²SCAN-D4": 0.24, "B2GP-PLYP-D3(BJ)": 0.47, "CCSD(T)": 0.3}, {"member": "e⁻ + AlCp → Al⁻ + Cp", "ωB97M-V": 3.78, "PBE0-D3(BJ)": 3.47, "r²SCAN-D4": 3.31, "B2GP-PLYP-D3(BJ)": 3.71, "CCSD(T)": 3.58}, {"member": "e⁻ + GaCp → Ga⁻ + Cp", "note": "One determinant may give only part of the spin–orbit lowering of the free Ga⁻, so thresholds that produce it may be too high.", "ωB97M-V": 3.43, "PBE0-D3(BJ)": 3.27, "r²SCAN-D4": 3.16, "B2GP-PLYP-D3(BJ)": 3.56, "CCSD(T)": 3.41}, {"member": "e⁻ + InCp → In⁻ + Cp", "note": "One determinant may give only part of the spin–orbit lowering of the free In⁻, so thresholds that produce it may be too high.", "ωB97M-V": 2.92, "PBE0-D3(BJ)": 2.75, "r²SCAN-D4": 2.66, "B2GP-PLYP-D3(BJ)": 3.11, "CCSD(T)": 2.94}, {"member": "e⁻ + SiCp → Si⁻ + Cp", "ωB97M-V": 1.8, "PBE0-D3(BJ)": 1.71, "r²SCAN-D4": 1.53, "B2GP-PLYP-D3(BJ)": 1.8, "CCSD(T)": 1.59}, {"member": "e⁻ + SnCp → Sn⁻ + Cp", "ωB97M-V": 1.21, "PBE0-D3(BJ)": 1.15, "r²SCAN-D4": 0.99, "B2GP-PLYP-D3(BJ)": 1.41, "CCSD(T)": 1.15}], "agreement": {"margin": 0.05, "all methods": {"on_each_member's_sign": {"agree": 23, "disagree": 0}, "on_each_pair's_order": {"agree": 223, "disagree": 18, "too_close_to_tell": 12}}, "PBE0-D3(BJ) against ωB97M-V": {"on_each_member's_sign": {"agree": 23, "disagree": 0}, "on_each_pair's_order": {"agree": 234, "disagree": 10, "too_close_to_tell": 9}, "mean_difference": -0.0526, "mean_absolute_difference_as_percent_of_the_mean_size": 6.3, "mean_absolute_difference_in_changes_between_members_as_percent_of_their_mean_size": 17.6}, "r²SCAN-D4 against ωB97M-V": {"on_each_member's_sign": {"agree": 23, "disagree": 0}, "on_each_pair's_order": {"agree": 235, "disagree": 7, "too_close_to_tell": 11}, "mean_difference": -0.128, "mean_absolute_difference_as_percent_of_the_mean_size": 7.5, "mean_absolute_difference_in_changes_between_members_as_percent_of_their_mean_size": 18.0}, "B2GP-PLYP-D3(BJ) against ωB97M-V": {"on_each_member's_sign": {"agree": 23, "disagree": 0}, "on_each_pair's_order": {"agree": 238, "disagree": 5, "too_close_to_tell": 10}, "mean_difference": 0.122, "mean_absolute_difference_as_percent_of_the_mean_size": 5.9, "mean_absolute_difference_in_changes_between_members_as_percent_of_their_mean_size": 15.3}, "CCSD(T) against ωB97M-V": {"on_each_member's_sign": {"agree": 23, "disagree": 0}, "on_each_pair's_order": {"agree": 228, "disagree": 12, "too_close_to_tell": 13}, "mean_difference": 0.0383, "mean_absolute_difference_as_percent_of_the_mean_size": 6.9, "mean_absolute_difference_in_changes_between_members_as_percent_of_their_mean_size": 22.8}}}]}